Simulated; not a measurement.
{"formula": "RbCuZrS3", "space_group": "Cmcm", "property": "relaxed structure and formation energy", "method": {"name": "r²SCAN", "program": "dft", "known_error": "On compounds other than oxides and halides in our tests, it missed measured formation enthalpies by 0.06 eV per atom and volumes by 1.6% on average. Its competing phases and elements may have used any of our builds. Put on one zero, their energies agreed within 0.13 meV per atom in nine of ten, but about one magnetic run in fifty ended in another state."}, "notes": ["A learned potential took the relaxation's first steps, and DFT finished it. No distortion of lower symmetry was looked for, except any that an order of spins or orbitals brings, so the crystal may be unstable against one.", "The hull is built from a list of measured and predicted phases of these elements, in the same method. Most of those were relaxed by a learned potential and then loosely by DFT, which in a few left the potential's cell as it was.", "In our tests the cohesive energies of 22 transition metals missed by 0.4 eV per atom on average, and a compound carries its elements' errors in proportion.", "A label such as S1 counts that element's sites, in the structure's order.", "The formation energy is relative to bcc Rb, fcc Cu, ω-Zr (lower in r²SCAN than its usual form) and orthorhombic S₈.", "Our list of phases has no other structure of this formula, so none was compared.", "r²SCAN puts Cu's and Ag's filled d levels too high, so such a compound's gap is typically 0.6 to 1.1 eV too narrow, and can close."], "values": {"formation_energy_eV_per_atom": -1.494, "energy_above_hull_meV_per_atom": 0, "cohesive_energy_eV_per_atom": 4.69, "band_gap_eV": 0.85, "gap_is_direct": true, "least_direct_gap_eV": 0.85, "density_g_per_cm3": 4.09, "volume_Å3_per_atom": 22.74, "magnetic_order": "none", "dimensions_of_bonding": 3, "is_polar": false, "nearest_neighbours_Å": {"Cu–S": 2.28, "Zr–S": 2.6, "Rb–S": 3.31}, "neighbours": {"Rb": "8 S (2 at 3.31, 4 at 3.41 and 2 at 3.52 Å)", "Cu": "4 S (2 at 2.28 and 2 at 2.33 Å) and 4 Zr at 3.14 Å [CuS₄ tetrahedron, angles 108 to 116°]", "Zr": "6 S at 2.60 Å and 4 Cu at 3.14 Å [ZrS₆ octahedron, angles 87 to 93°]", "S1": "2 Cu at 2.33 Å (108° apart), 2 Zr at 2.60 Å and 2 Rb at 3.31 Å", "S2": "1 Cu at 2.28 Å, 2 Zr at 2.60 Å and 3 Rb (2 at 3.41 and 1 at 3.52 Å)"}, "shortest_distances_of_other_pairs_Å": {"Rb–Rb": 3.77, "Cu–Cu": 3.77, "Zr–Zr": 3.77, "Rb–Cu": 3.78}, "lowest_mixture_of_other_formulas": [{"formula": "RbZr4S8", "space_group": "R-3m", "share_of_atoms": 0.413, "formation_energy_eV_per_atom": -1.845, "structure_is_from": "Alexandria"}, {"formula": "RbCu3S2", "space_group": "P-3m1", "share_of_atoms": 0.238, "formation_energy_eV_per_atom": -0.607, "structure_is_by_analogy": true}, {"formula": "Rb2ZrS3", "space_group": "C2/c", "share_of_atoms": 0.238, "formation_energy_eV_per_atom": -1.733, "structure_is_from": "Alexandria"}, {"formula": "RbCu3S3", "space_group": "Pm-3n", "share_of_atoms": 0.111, "formation_energy_eV_per_atom": -0.599, "structure_is_from": "Alexandria"}], "energy_above_that_mixture_meV_per_atom": -109}, "measured": ["Measured: band gap 1.44 eV (diffuse reflectance)."], "structure": {"cell": {"a": 3.767, "b": 14.742, "c": 9.83}, "sites": [["Rb", "4c", 0, 0.2571, 0.25], ["Cu", "4c", 0, 0.5345, 0.25], ["Zr", "4a", 0, 0, 0], ["S", "4c", 0, 0.9416, 0.25], ["S", "8f", 0, 0.3841, 0.553]], "relaxed_in": "r²SCAN", "before_relaxation": {"source": "a calculated one from the Alexandria database", "space_group": "Cmcm", "cell": {"a": 3.785, "b": 14.941, "c": 9.861}, "sites": [["Rb", "4c", 0, 0.2562, 0.25], ["Cu", "4c", 0, 0.5328, 0.25], ["Zr", "4a", 0, 0, 0], ["S", "4c", 0, 0.94, 0.25], ["S", "8f", 0, 0.385, 0.5535]]}}, "notes_on_the_results": {"notes": ["Through its 4 S, Cu shares edges with 4 Zr, and corners with 2 Cu (Cu–S–Cu 108°). Through its 6 S, Zr shares edges with 4 Cu and 2 Zr, and corners with 2 Zr (Zr–S–Zr 141°). That count leaves out Rb.", "The relaxed crystal is itself among the listed phases, one from Alexandria.", "No moments survive from a start with parallel spins.", "The band gap is direct, at Γ."]}, "run_times": {"relaxation_and_ground_state": ["The learned potential PET-MAD, first guess at the structure, which DFT may not use (12 atoms): 14 s on 4 vCPUs (Intel Xeon).", "r²SCAN single point, 3 runs (12 atoms): from 9 s (192 k-points) to 14 s (48 k-points, spin-polarised) on 4 vCPUs, summing to 33 s.", "r²SCAN relaxation (12 atoms, 80 k-points, 5 steps): 17 s on 4 vCPUs (Intel Xeon 6975P-C).", "r²SCAN single point with band energies (12 atoms, 120 k-points, bands at 118 k-points): 53 s on 16 vCPUs (Intel Xeon).", "r²SCAN single point with band energies (12 atoms, 120 k-points, bands at 4 k-points): 32 s on 4 vCPUs (Intel Xeon).", "Together these used 21 vCPU-minutes."]}}